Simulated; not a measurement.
{"formula": "InGaAs2", "space_group": "I-42d", "property": "core-level binding energy in X-ray photoemission", "of": {"line": "As 3d5/2"}, "method": {"name": "HSE06 without the valence electrons' spin–orbit coupling, with a core electron taken out of one atom in a supercell of 64 atoms, and the valence electrons relaxed (ΔSCF)", "program": "our DFT code", "known_error": "In our tests without moments, this calculation in HSE06 put 15 measured lines of elements past Ti too low by 0.4 to 2.8 eV, so only differences between one element's crystals should be set against measurements."}, "notes": ["The hole leaves the supercell charged. Our DFT code adds 0.14 eV for its periodic images, with the electrons' permittivity of 12.2 to 12.3 that it gives in r²SCAN.", "Counted from the valence band's top, an energy tells as much of that top as of the atom's charge, and a spectrum that is counted from the Fermi level would lie higher.", "The energies are the calculation's own, with no measured line to set their scale. In the supercell, our DFT code's search for a lower state of the electrons was off. Satellites, vibrations and surfaces are left out.", "The remaining notes are on the crystal's structure and ground state.", "Only estimates put some other structures of this formula higher, so one may still be lower. They rest partly on a stored DFT result in VASP's r²SCAN+rVV10, shifted by a fit to the scale of our DFT code's r²SCAN+rVV10, and partly on a structure that a learned potential relaxed, and DFT didn't."], "caution": "The crystal's structure or ground state is in some doubt; see the notes after the results.", "values": {"binding_energy_from_the_valence_band_top_eV": 39.92, "counted_from": "the valence band's top"}, "structure": {"cell": {"a": 5.875, "c": 11.654}, "sites": [["In", "4a", 0, 0, 0], ["Ga", "4b", 0, 0, 0.5], ["As", "8d", 0.2757, 0.25, 0.125]], "relaxed_in": "r²SCAN+rVV10", "starting_structure": "a calculated one from the Alexandria database"}, "ground_state": {"method": "r²SCAN+rVV10", "program": "our DFT code", "energy_above_hull_meV_per_atom": 8, "magnetic_order": "none"}, "notes_on_the_results": {"notes": ["The same calculation in plain r²SCAN gives 40.99 eV. Part of that difference is the core's own, and alike in all of the element's crystals.", "The remaining notes are on the crystal's structure and ground state.", "At its size, the gap in r²SCAN+rVV10 is typically 20 to 40% too narrow, by our tests, and can be under half the real one."]}, "run_times": {"this_property": ["Our DFT code, HSE06 single point (8 atoms, 72 k-points): 26 s on 16 vCPUs (AMD EPYC).", "Our DFT code, r²SCAN DFPT permittivity and Born charges with their ground state (8 atoms, 144 k-points, further k-points of its own for the field's response): 78 s on 16 vCPUs (AMD EPYC).", "pydefect, image-charge correction: 2 s on 4 vCPUs (AMD EPYC).", "Our DFT code, HSE06 ΔSCF core-level binding energy from a ground state and a spin-polarised core-hole run (64 atoms, 9 k-points): 44 min on 32 vCPUs (AMD EPYC).", "Our DFT code, r²SCAN+rVV10 single point (8 atoms, 72 k-points): 9 s on 4 vCPUs (AMD EPYC).", "Our DFT code, r²SCAN single point (8 atoms, 72 k-points): 7 s on 4 vCPUs (AMD EPYC).", "Our DFT code, r²SCAN ΔSCF core-level binding energy from a ground state and a spin-polarised core-hole run (64 atoms, 9 k-points): 3.6 min on 16 vCPUs (AMD EPYC).", "Together these used 25 vCPU-hours."]}}